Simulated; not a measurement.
{"material": "YSc₀.₅Lu₀.₅O₃/SrSnO₃ on YSc₀.₅Lu₀.₅O₃(001)", "family": "junctions of perovskite oxides", "design": {"substrate": "YSc0.5Lu0.5O3", "face": "001", "first": "YSc0.5Lu0.5O3", "second": "SrSnO3"}, "junction": "YSc₀.₅Lu₀.₅O₃/SrSnO₃ on YSc₀.₅Lu₀.₅O₃(001)", "structure": "perovskite", "substrate": "YSc₀.₅Lu₀.₅O₃", "face": "(001)", "method": {"program": "dft", "version": "0.2.0 for most permittivities and relaxations of superlattices", "settings": "PAW at 520 eV. Each layer is relaxed in r²SCAN as a strained bulk crystal. Its band edges are those of a dielectric-dependent hybrid, which is PBE0 with its share of exact exchange set once to the inverse of the layer's electronic permittivity in r²SCAN. r²SCAN adds the shifts from a finer k-mesh and from spin–orbit coupling. The potentials at the atoms of an r²SCAN superlattice line up the two layers, whose middles are held while the interfaces relax, and the barriers are the mean of its two interfaces'."}, "check_against_measurements": {"summary": "The barrier for holes was compared with five measured junctions (Schafranek et al., 2011; Treske et al., 2015; Baniecki et al., 2017; Kim et al., 2019; Hoffmann et al., 2026), which are too few for a verdict. Two of the five are photoemission values that their authors think 0.3 and 0.4 eV too small, and two more junctions were left out since laboratories disagree. Its mean error was 0.58 eV in a value, more than the measured values' mean size of 0.34 eV, and 0.43 eV in a change between two junctions, which beats predicting no change (0.73 eV) only through one of the five. Two barriers calculated as 1.1 eV were measured as 0.16 and 0.30 eV, and one calculated as −0.54 eV as 0.15 eV. HSE06, which hadn't been chosen beforehand, did better on the same five, with 0.37 eV in a value and 0.16 eV in a change. The barrier for electrons did worse than predicting no change, with a mean error of 1.2 eV on six junctions, whose values were derived from valence offsets and gaps, or from tunnelling fits that their authors call underestimates (Kim et al., 2017 and 2019; Cho et al., 2021). Alloys and the gaps are unchecked.", "properties": {"barrier for holes": {"bar": "missed, with too few cases, an error in a change of 0.43 eV, against a bar of 0.35 and 0.73 for predicting no change, and an error in a value of 0.58 eV, against a bar of 0.17", "least_change_taken_as_resolved": "0.75 eV"}}, "failed": {"barrier for electrons": "an error in a change of 0.83 eV, against a bar of 0.13 and 0.27 for predicting no change"}}, "warnings": "An alloy is one small ordered cell, the interfaces are undoped, and the atoms don't vibrate. Whether a layer could be grown, or would relax its strain, separate or take another structure, is untested. Each bulk layer keeps a centre of inversion, so a ferroelectric is calculated unpolarised. The superlattice's free planes can polarise. In five junctions with a titanate, barring their moves in the plane changed the r²SCAN line-up by up to 0.05 eV. Relaxed in the DFT code's r²SCAN, eleven alloys' lattice constants lay from 0.1% below to 0.8% above the interpolated ones, so an alloy's strains can be out by that much. Two B cations in equal amounts are in rock-salt order, whose gap may be far from a random alloy's. The layers share an AO plane at one interface and a BO₂ plane at the other, and the barriers are the mean of the two. Those planes leave no charge even where the cations' valences differ, so any electron gas is left out.", "definitions": "The barrier for electrons is the second layer's conduction edge less the first's, and that for holes is the first's valence edge less the second's. Of the four methods, the last is the result, and the only one that the check against measurements speaks of. The substrate only sets the lattice in the plane. Strain is positive under tension, against a lattice that in an alloy is interpolated linearly between calculated ones.", "barriers_from_the_first_layer_into_the_second_eV": {"r²SCAN": {"electrons": -3.027, "holes": 0.79}, "HSE06": {"electrons": -3.305, "holes": 0.742}, "dielectric-dependent hybrid": {"electrons": -3.261, "holes": 0.866}, "that hybrid with spin–orbit coupling": {"electrons": -3.254, "holes": 1.009}}, "calculated_alignment": "staggered (type II)", "layers": [{"material": "YSc₀.₅Lu₀.₅O₃", "is_an_ordered_model_of_an_alloy": true, "strains_along_the_cell_vectors_in_the_plane_percent": [0.0, 0.0], "principal_strains_in_the_plane_percent": [0.0, 0.0], "strain_along_the_growth_percent": 0.61, "mean_bonds_A": {"Sc–O": 2.114, "Lu–O": 2.199}, "warning": "The spin–orbit shift of a valence edge with Lu 4f in it is r²SCAN's, and is too large. In LaLuO₃ the DFT code gives 0.21 eV in r²SCAN, and 0.04 eV in the hybrid itself.", "mean_B_O_B_angles_degrees": {"in the plane": 139.1, "across the plane": 133.4}, "electronic_permittivity_r2scan": 4.25, "share_of_exact_exchange": 0.235, "orbitals_of_the_edges_r2scan": {"valence": {"O 2p": 0.814, "Lu 4f": 0.176}, "conduction": {"O 2p": 0.092, "Sc 3d": 0.475, "Lu 5d": 0.119, "Y 5s": 0.009, "Y 4d": 0.301}}, "gap_eV": {"r²SCAN": 5.015, "HSE06": 6.263, "dielectric-dependent hybrid": 6.852, "that hybrid with spin–orbit coupling": 6.707}, "structure_before_relaxing_A": {"symbols": ["O", "O", "O", "O", "O", "O", "O", "O", "O", "O", "O", "O", "Sc", "Lu", "Lu", "Sc", "Y", "Y", "Y", "Y"], "cell": [[5.664, 0.0, 0.0], [0.0, 5.664, 0.0], [0.0, 0.0, 8.01]], "positions": [[1.2744, 1.5576, -0.200253], [4.1064, 1.2744, 0.200253], [1.5576, 4.3896, -0.200253], [4.3896, 4.1064, 0.200253], [0.283196, 0.0, 2.0025], [2.548804, 2.832, 2.0025], [1.2744, 1.5576, 4.205253], [4.1064, 1.2744, 3.804747], [1.5576, 4.3896, 4.205253], [4.3896, 4.1064, 3.804747], [-0.283196, 0.0, 6.0075], [3.115196, 2.832, 6.0075], [0.0, 0.0, 0.0], [2.832, 2.832, 0.0], [0.0, 0.0, 4.005], [2.832, 2.832, 4.005], [2.832, 0.0, 2.0025], [0.0, 2.832, 2.0025], [2.832, 0.0, 6.0075], [0.0, 2.832, 6.0075]]}, "structure_after_relaxing_A": {"symbols": ["O", "O", "O", "O", "O", "O", "O", "O", "O", "O", "O", "O", "Sc", "Lu", "Lu", "Sc", "Y", "Y", "Y", "Y"], "cell": [[5.664, 0.0, 0.0], [0.0, 5.664, 0.0], [0.085811, 0.0, 8.059055]], "positions": [[1.121957, 1.728636, 7.493904], [3.97269, 1.065317, 0.60104], [1.777122, 4.598683, 7.458016], [4.627854, 3.935364, 0.565152], [0.804383, 0.371798, 1.970885], [2.070522, 3.203798, 2.058642], [1.183595, 1.766683, 4.630567], [3.911051, 1.103364, 3.464376], [1.83876, 4.560636, 4.594679], [4.566216, 3.897317, 3.428488], [4.945428, -0.371798, 6.08817], [3.679289, 2.460202, 6.000413], [-0.0, 0.0, 0.0], [2.832, 2.832, 0.0], [0.042906, 0.0, 4.029528], [2.874906, 2.832, 4.029528], [2.950079, -0.307805, 2.040507], [-0.075173, 2.524195, 1.98902], [2.799733, 0.307805, 6.018548], [0.160984, 3.139805, 6.070035]]}}, {"material": "SrSnO₃", "is_an_ordered_model_of_an_alloy": false, "strains_along_the_cell_vectors_in_the_plane_percent": [-1.03, -1.03], "principal_strains_in_the_plane_percent": [-1.03, -1.03], "strain_along_the_growth_percent": 0.8, "mean_bonds_A": {"Sn–O": 2.053}, "mean_B_O_B_angles_degrees": {"in the plane": 157.1, "across the plane": 159.9}, "electronic_permittivity_r2scan": 3.95, "share_of_exact_exchange": 0.253, "orbitals_of_the_edges_r2scan": {"valence": {"O 2p": 0.992, "Sr 4p": 0.005}, "conduction": {"O 2s": 0.242, "O 2p": 0.199, "Sn 5s": 0.458, "Sr 4s": 0.008, "Sr 5s": 0.093}}, "gap_eV": {"r²SCAN": 2.777, "HSE06": 3.701, "dielectric-dependent hybrid": 4.457, "that hybrid with spin–orbit coupling": 4.462}, "structure_before_relaxing_A": {"symbols": ["O", "O", "O", "O", "O", "O", "O", "O", "O", "O", "O", "O", "Sn", "Sn", "Sn", "Sn", "Sr", "Sr", "Sr", "Sr"], "cell": [[5.664, 0.0, 0.0], [0.0, 5.664, 0.0], [0.0, 0.0, 8.144483]], "positions": [[1.2744, 1.5576, -0.203601], [4.1064, 1.2744, 0.203601], [1.5576, 4.3896, -0.203601], [4.3896, 4.1064, 0.203601], [0.283216, 0.0, 2.036121], [2.548784, 2.832, 2.036121], [1.2744, 1.5576, 4.275842], [4.1064, 1.2744, 3.868641], [1.5576, 4.3896, 4.275842], [4.3896, 4.1064, 3.868641], [-0.283216, 0.0, 6.108362], [3.115216, 2.832, 6.108362], [0.0, 0.0, 0.0], [2.832, 2.832, 0.0], [0.0, 0.0, 4.072241], [2.832, 2.832, 4.072241], [2.832, 0.0, 2.036121], [0.0, 2.832, 2.036121], [2.832, 0.0, 6.108362], [0.0, 2.832, 6.108362]]}, "structure_after_relaxing_A": {"symbols": ["O", "O", "O", "O", "O", "O", "O", "O", "O", "O", "O", "O", "Sn", "Sn", "Sn", "Sn", "Sr", "Sr", "Sr", "Sr"], "cell": [[5.664, 0.0, 0.0], [0.0, 5.664, 0.0], [0.0, 0.0, 8.158672]], "positions": [[1.202798, 1.627712, 7.886373], [4.034798, 1.204288, 0.272299], [1.629202, 4.459712, 7.886373], [4.461202, 4.036288, 0.272299], [0.355572, 0.066362, 2.039668], [2.476428, 2.898362, 2.039668], [1.202798, 1.627712, 4.351635], [4.034798, 1.204288, 3.807037], [1.629202, 4.459712, 4.351635], [4.461202, 4.036288, 3.807037], [5.308428, -0.066362, 6.119004], [3.187572, 2.765638, 6.119004], [0.0, 0.0, 0.0], [2.832, 2.832, 0.0], [0.0, -0.0, 4.079336], [2.832, 2.832, 4.079336], [2.861394, -0.152219, 2.039668], [-0.029394, 2.679781, 2.039668], [2.802606, 0.152219, 6.119004], [0.029394, 2.984219, 6.119004]]}}], "superlattice": {"thicknesses_A": {"SrSnO₃": 22.4, "YSc₀.₅Lu₀.₅O₃": 26.2}, "atoms_held": [1, 3, 6, 8, 11, 14, 17, 20, 23, 26, 29, 31, 34, 36, 39, 42, 45, 48, 51, 53, 56, 59, 63, 66, 70, 73, 76, 79, 82, 85, 89, 92, 95, 98, 102, 105, 108, 111, 115, 118], "structure_before_relaxing_A": {"symbols": ["O", "O", "O", "O", "O", "O", "O", "O", "O", "O", "O", "O", "O", "O", "O", "O", "O", "O", "O", "O", "O", "O", "O", "O", "O", "O", "O", "O", "O", "O", "O", "O", "O", "Sn", "Sn", "Sn", "Sn", "Sn", "Sn", "Sn", "Sn", "Sn", "Sn", "Sn", "Sr", "Sr", "Sr", "Sr", "Sr", "Sr", "Sr", "Sr", "Sr", "Sr", "Sr", "O", "O", "O", "O", "O", "O", "O", "O", "O", "O", "O", "O", "O", "O", "O", "O", "O", "O", "O", "O", "O", "O", "O", "O", "O", "O", "O", "O", "O", "O", "O", "O", "O", "O", "O", "O", "O", "O", "O", "Sc", "Sc", "Sc", "Lu", "Lu", "Lu", "Lu", "Lu", "Lu", "Lu", "Sc", "Sc", "Sc", "Y", "Y", "Y", "Y", "Y", "Y", "Y", "Y", "Y", "Y", "Y", "Y", "Y"], "cell": [[5.664, 0.0, 0.0], [0.0, 5.664, 0.0], [0.278886, 0.0, 48.628277]], "positions": [[1.481684, 1.627712, 48.355978], [1.202798, 1.627712, 7.886373], [1.202798, 1.627712, 16.045045], [4.034798, 1.204288, 8.430971], [4.034798, 1.204288, 16.589643], [1.908088, 4.459712, 48.355978], [1.629202, 4.459712, 7.886373], [1.629202, 4.459712, 16.045045], [4.461202, 4.036288, 8.430971], [4.461202, 4.036288, 16.589643], [0.355572, 0.066362, 2.039668], [0.355572, 0.066362, 10.19834], [0.355572, 0.066362, 18.357012], [2.476428, 2.898362, 2.039668], [2.476428, 2.898362, 10.19834], [2.476428, 2.898362, 18.357012], [1.202798, 1.627712, 4.351635], [1.202798, 1.627712, 12.510307], [1.202798, 1.627712, 20.668979], [4.034798, 1.204288, 3.807037], [4.034798, 1.204288, 11.965709], [4.034798, 1.204288, 20.124381], [1.629202, 4.459712, 4.351635], [1.629202, 4.459712, 12.510307], [1.629202, 4.459712, 20.668979], [4.461202, 4.036288, 3.807037], [4.461202, 4.036288, 11.965709], [4.461202, 4.036288, 20.124381], [5.308428, 5.597638, 6.119004], [5.308428, 5.597638, 14.277676], [3.187572, 2.765638, 6.119004], [3.187572, 2.765638, 14.277676], [3.187572, 2.765638, 22.436348], [-0.0, -0.0, -0.0], [5.664, -0.0, 8.158672], [5.664, -0.0, 16.317344], [2.832, 2.832, 8.158672], [2.832, 2.832, 16.317344], [5.664, -0.0, 4.079336], [5.664, -0.0, 12.238008], [5.664, -0.0, 20.39668], [2.832, 2.832, 4.079336], [2.832, 2.832, 12.238008], [2.832, 2.832, 20.39668], [2.861394, 5.511781, 2.039668], [2.861394, 5.511781, 10.19834], [2.861394, 5.511781, 18.357012], [5.634606, 2.679781, 2.039668], [5.634606, 2.679781, 10.19834], [5.634606, 2.679781, 18.357012], [2.802606, 0.152219, 6.119004], [2.802606, 0.152219, 14.277676], [5.693394, 2.984219, 6.119004], [5.693394, 2.984219, 14.277676], [5.693394, 2.984219, 22.436348], [1.057599, 1.728636, 23.885961], [1.14341, 1.728636, 31.945016], [1.229221, 1.728636, 40.004071], [3.994143, 1.065317, 25.052152], [4.079954, 1.065317, 33.111207], [4.165765, 1.065317, 41.170262], [3.97269, 1.065317, 0.60104], [1.712764, 4.598683, 23.850073], [1.798575, 4.598683, 31.909128], [1.884386, 4.598683, 39.968183], [4.649307, 3.935364, 25.016264], [4.735118, 3.935364, 33.075319], [4.820929, 3.935364, 41.134374], [4.627854, 3.935364, 0.565152], [0.825836, 0.371798, 26.421997], [0.911647, 0.371798, 34.481052], [0.997458, 0.371798, 42.540107], [2.091975, 3.203798, 26.509754], [2.177786, 3.203798, 34.568809], [2.263597, 3.203798, 42.627864], [1.205048, 1.766683, 29.081679], [1.290859, 1.766683, 37.140734], [1.37667, 1.766683, 45.199789], [3.932504, 1.103364, 27.915488], [4.018315, 1.103364, 35.974543], [4.104126, 1.103364, 44.033598], [1.860213, 4.560636, 29.045791], [1.946024, 4.560636, 37.104846], [2.031835, 4.560636, 45.163901], [4.587669, 3.897317, 27.8796], [4.67348, 3.897317, 35.938655], [4.759291, 3.897317, 43.99771], [4.88107, 5.292202, 22.480227], [4.966881, 5.292202, 30.539282], [5.052692, 5.292202, 38.598337], [5.138503, 5.292202, 46.657392], [3.700742, 2.460202, 30.451525], [3.786553, 2.460202, 38.51058], [3.872364, 2.460202, 46.569635], [5.685453, -0.0, 24.451112], [5.771264, -0.0, 32.510167], [5.857075, -0.0, 40.569222], [2.853453, 2.832, 24.451112], [2.939264, 2.832, 32.510167], [3.025075, 2.832, 40.569222], [2.832, 2.832, -0.0], [5.728359, -0.0, 28.48064], [5.81417, -0.0, 36.539695], [5.899981, -0.0, 44.59875], [2.896359, 2.832, 28.48064], [2.98217, 2.832, 36.539695], [3.067981, 2.832, 44.59875], [2.971532, 5.356195, 26.491619], [3.057343, 5.356195, 34.550674], [3.143154, 5.356195, 42.609729], [5.61028, 2.524195, 26.440132], [5.696091, 2.524195, 34.499187], [5.781902, 2.524195, 42.558242], [2.735375, 0.307805, 22.410605], [2.821186, 0.307805, 30.46966], [2.906997, 0.307805, 38.528715], [2.992808, 0.307805, 46.58777], [0.182437, 3.139805, 30.521147], [0.268248, 3.139805, 38.580202], [0.354059, 3.139805, 46.639257]]}, "structure_after_relaxing_A": {"symbols": ["O", "O", "O", "O", "O", "O", "O", "O", "O", "O", "O", "O", "O", "O", "O", "O", "O", "O", "O", "O", "O", "O", "O", "O", "O", "O", "O", "O", "O", "O", "O", "O", "O", "Sn", "Sn", "Sn", "Sn", "Sn", "Sn", "Sn", "Sn", "Sn", "Sn", "Sn", "Sr", "Sr", "Sr", "Sr", "Sr", "Sr", "Sr", "Sr", "Sr", "Sr", "Sr", "O", "O", "O", "O", "O", "O", "O", "O", "O", "O", "O", "O", "O", "O", "O", "O", "O", "O", "O", "O", "O", "O", "O", "O", "O", "O", "O", "O", "O", "O", "O", "O", "O", "O", "O", "O", "O", "O", "O", "Sc", "Sc", "Sc", "Lu", "Lu", "Lu", "Lu", "Lu", "Lu", "Lu", "Sc", "Sc", "Sc", "Y", "Y", "Y", "Y", "Y", "Y", "Y", "Y", "Y", "Y", "Y", "Y", "Y"], "cell": [[5.664, 0.0, 0.0], [0.0, 5.664, 0.0], [0.278886, 0.0, 48.628277]], "positions": [[1.341489, 1.60858, 48.089001], [1.202798, 1.627712, 7.886373], [1.208402, 1.616475, 16.040688], [4.034798, 1.204288, 8.430971], [4.041702, 1.21439, 16.593321], [1.901137, 4.542184, 48.044581], [1.629202, 4.459712, 7.886373], [1.617003, 4.447053, 16.023889], [4.461202, 4.036288, 8.430971], [4.446838, 4.041472, 16.587129], [0.373236, 0.085385, 2.014709], [0.355572, 0.066362, 10.19834], [0.393053, 0.064214, 18.36395], [2.473094, 2.917902, 2.093412], [2.476428, 2.898362, 10.19834], [2.422309, 2.932747, 18.365353], [1.218369, 1.600188, 4.384772], [1.202798, 1.627712, 12.510307], [1.255131, 1.579167, 20.757451], [4.054202, 1.209072, 3.825316], [4.034798, 1.204288, 11.965709], [4.027361, 1.201174, 19.994645], [1.615984, 4.449049, 4.393568], [1.629202, 4.459712, 12.510307], [1.704938, 4.539457, 20.813734], [4.462184, 4.041371, 3.824009], [4.461202, 4.036288, 11.965709], [4.504134, 4.015356, 20.00864], [5.299745, 5.594153, 6.12912], [5.308428, 5.597638, 14.277676], [3.19394, 2.76333, 6.126734], [3.187572, 2.765638, 14.277676], [3.336477, 2.562143, 22.332361], [-0.071764, -0.039187, -0.051003], [5.664, 0.0, 8.158672], [5.665555, -0.007843, 16.322297], [2.832, 2.832, 8.158672], [2.823873, 2.831455, 16.316639], [5.669063, -0.008755, 4.089295], [5.664, 0.0, 12.238008], [5.622368, 0.005981, 20.412025], [2.829596, 2.828914, 4.096986], [2.832, 2.832, 12.238008], [2.870048, 2.853961, 20.383485], [2.84453, 5.497851, 2.132885], [2.861394, 5.511781, 10.19834], [2.860041, 5.501099, 18.331043], [5.657259, 2.641368, 2.118605], [5.634606, 2.679781, 10.19834], [5.621217, 2.643053, 18.311253], [2.804922, 0.153068, 6.135195], [2.802606, 0.152219, 14.277676], [5.692626, 2.98301, 6.129522], [5.693394, 2.984219, 14.277676], [5.727681, 3.068906, 22.427643], [1.236752, 1.598935, 23.877931], [1.14341, 1.728636, 31.945016], [1.230474, 1.727655, 39.995084], [4.109772, 1.125756, 25.010594], [4.079954, 1.065317, 33.111207], [4.181415, 1.076993, 41.157132], [3.845235, 0.913838, 0.22634], [1.855802, 4.662104, 23.914709], [1.798575, 4.598683, 31.909128], [1.87984, 4.592056, 39.954523], [4.679343, 3.967022, 24.990398], [4.735118, 3.935364, 33.075319], [4.803798, 3.952434, 41.137136], [4.740545, 3.80728, 0.227026], [0.864137, 0.382833, 26.432705], [0.911647, 0.371798, 34.481052], [1.034491, 0.379013, 42.514617], [2.082163, 3.226794, 26.506832], [2.177786, 3.203798, 34.568809], [2.24728, 3.209106, 42.619207], [1.216833, 1.759976, 29.08648], [1.290859, 1.766683, 37.140734], [1.399617, 1.742554, 45.227421], [3.95953, 1.137687, 27.857053], [4.018315, 1.103364, 35.974543], [4.158313, 1.126775, 43.987714], [1.826976, 4.536063, 29.087853], [1.946024, 4.560636, 37.104846], [2.062358, 4.559588, 45.169482], [4.561668, 3.932579, 27.848518], [4.67348, 3.897317, 35.938655], [4.758957, 3.908699, 43.977021], [4.99206, 5.54694, 22.377451], [4.959104, 5.296161, 30.535545], [5.052692, 5.292202, 38.598337], [5.186836, 5.308509, 46.591651], [3.705604, 2.460234, 30.442419], [3.786553, 2.460202, 38.51058], [3.846671, 2.47398, 46.51386], [5.790171, 0.001278, 24.466003], [5.771264, 0.0, 32.510167], [5.86714, -0.000669, 40.557697], [2.849359, 2.840251, 24.479091], [2.939264, 2.832, 32.510167], [3.015959, 2.831642, 40.565556], [2.874927, 2.830469, -0.031403], [5.73578, 0.006349, 28.473268], [5.81417, 0.0, 36.539695], [5.949507, -0.01493, 44.547424], [2.890395, 2.847451, 28.472397], [2.98217, 2.832, 36.539695], [3.058462, 2.830655, 44.574471], [3.021199, 5.378428, 26.411558], [3.057343, 5.356195, 34.550674], [3.183472, 5.350933, 42.597641], [5.589485, 2.529765, 26.443108], [5.696091, 2.524195, 34.499187], [5.759124, 2.514036, 42.54064], [2.730136, 0.333918, 22.412168], [2.813243, 0.309569, 30.472044], [2.906997, 0.307805, 38.528715], [3.005372, 0.324363, 46.611614], [0.193874, 3.147635, 30.519248], [0.268248, 3.139805, 38.580202], [0.32144, 3.1068, 46.652022]]}}, "run_times": ["r²SCAN relaxation of a strained layer in the DFT code, 4 runs (20 atoms): 60 to 131 s each on 16 vCPUs (Intel Xeon).", "r²SCAN bands and permittivity of a strained layer in the DFT code, 2 runs (20 atoms): 127 to 134 s each on 16 vCPUs (Intel Xeon).", "r²SCAN, HSE06, dielectric-dependent hybrid and spin–orbit levels of a strained layer in the DFT code, 2 runs (20 atoms): 211 to 293 s each on 16 vCPUs (Intel Xeon).", "r²SCAN relaxation of the superlattice (120 atoms): 387 s on 16 vCPUs (Intel Xeon)."]}